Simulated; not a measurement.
{"material": "amorphous Zn₅₈Sn₂₅In₁₀Ge₇ oxide", "family": "amorphous oxide semiconductors", "design": {"base": "Zn", "second": "Sn", "second_percent": 25, "third": "Ge", "third_percent": 7, "fourth": "In", "fourth_percent": 10}, "nominal_atomic_percent": {"Ge": 2.95, "In": 4.22, "O": 57.81, "Sn": 10.55, "Zn": 24.47}, "method": "One cell of this glass, which learned potentials quenched from the melt and DFT then relaxed. One cell's values scatter about the glass's. Springs kept the hot anions from pairing. So fast a quench leaves more disorder than a real glass has, and the composition may really crystallise or unmix. VASP then calculated the cells in r²SCAN+rVV10 at one k-point, without spin. A cell counts as relaxed if no force is over 0.15 eV/Å. A learned potential proposes how the ions follow a strain or a field, and directions in which it slides are pinned. That can leave one cell's modulus a fifth too high. The moduli are Voigt's averages, an upper bound. Neighbours are counted within 1.32 times the cation's usual distance to its three nearest anions, and their means are over the cations. The mean bond length averages each kind of bond's median. The formation energy is from the elements' crystals and molecules, whose runs had their own cutoff and k-meshes, with no correction. The electrons' responses are plain r²SCAN's. ε∞ is from our DFT code, by perturbation theory on a 3×3×3 mesh, with the cells as VASP had relaxed them. The ions' part of κ is VASP's, with Born charges from a finite field at one k-point. The spectrum is VASP's, of independent electrons on a 3×3×3 mesh, with the empty bands raised by HSE06's shift. Tauc's line is fitted where α is 30,000 to 200,000 per cm, and no gap is given where it ends well below the cells' lowest transitions. The index is at 633 nm, from our DFT code's ε∞, with that spectrum's dispersion.", "check_against_measurements": {"summary": "Against measurements on dense films and bulk glasses of oxides and oxynitrides, this method's mean error, and its root-mean-square error in a change, were: density 1% low and 5% (45 cases); Young's modulus 18% low and 21% (29 cases); index 1% high and 3% (34 cases); dielectric constant κ 3% low and 37% (76 cases); Tauc gap 13% low and 23% (31 cases, and 1 with no value). Over amorphous materials of all sorts, they were 1% high and 2% for 50 bond lengths, and 1% high and 13% for 53 coordination numbers. No formation energy or thermal conductivity was compared. Those cases had ε∞ from VASP's finite field at one k-point, so the index and κ with our DFT code's ε∞ haven't been compared with measurements.", "properties": {"density": {"bar": "met", "least_change_taken_as_resolved": "12%"}, "Young's modulus": {"bar": "missed, with an error in a change of 21% (23% among films), against a bar of 11% and 64% for predicting no change", "least_change_taken_as_resolved": "26%"}, "refractive index": {"bar": "missed, with an error in a change of 4.1% among films, against a bar of 3.5% and 19% for predicting no change", "least_change_taken_as_resolved": "7%"}, "dielectric constant κ": {"bar": "missed, with an error in a change of 37% (45% among films), against a bar of 15% and 90% for predicting no change", "least_change_taken_as_resolved": "57%"}, "mean bond length": {"bar": "missed, with an error in a change of 2.7% among films, against a bar of 2% and 22% for predicting no change", "least_change_taken_as_resolved": "4%"}, "mean coordination number": {"bar": "missed, with an error in a change of 13% (15% among films), against a bar of 10% and 69% for predicting no change", "least_change_taken_as_resolved": "17%"}}}, "atoms_in_the_cell": {"Ge": 3, "In": 4, "O": 56, "Sn": 10, "Zn": 24}, "density_g_per_cm3": 6.061, "youngs_modulus_gpa": 111.571, "mean_coordination": 4.878, "mean_bond_length_angstrom": 2.015, "formation_energy_ev_per_atom": -1.679, "static_dielectric_constant": 14.598, "refractive_index": 2.113, "bulk_modulus_gpa": 115.505, "shear_modulus_gpa": 41.662, "electronic_dielectric_constant": 4.224, "hse06_gap_between_levels_at_gamma_ev": 2.454, "failures": [], "structure_from_the_learned_potential": {"cubic_cell_side_angstrom": 10.611, "positions_angstrom": {"Ge": [[6.528, 2.124, 9.149], [8.956, 1.866, 4.913], [8.529, 4.741, 7.822]], "In": [[5.913, 4.357, 6.215], [0.58, 4.285, 4.882], [2.584, 9.587, 1.059], [3.979, 4.544, 9.169]], "O": [[4.381, 10.519, 2.19], [6.732, 8.558, 0.335], [9.009, 0.659, 0.588], [8.696, 9.125, 8.853], [1.963, 2.611, 4.702], [7.789, 6.271, 8.305], [4.595, 3.581, 4.543], [0.912, 6.25, 10.359], [3.103, 6.355, 8.398], [9.164, 4.714, 6.199], [5.584, 8.403, 8.198], [3.973, 8.07, 0.609], [1.027, 0.046, 2.113], [1.304, 4.353, 6.812], [3.149, 9.4, 7.699], [10.422, 3.257, 0.981], [2.419, 1.362, 7.309], [4.691, 8.551, 5.129], [0.392, 9.689, 7.131], [2.259, 10.4, 4.437], [9.947, 5.608, 3.554], [6.829, 5.175, 4.441], [5.183, 6.315, 6.295], [5.254, 3.358, 1.965], [9.867, 1.609, 6.364], [4.412, 6.255, 3.22], [2.855, 2.449, 1.885], [1.793, 7.896, 2.419], [7.629, 3.191, 10.216], [7.067, 3.664, 7.818], [9.656, 8.116, 1.174], [1.981, 3.792, 9.291], [1.961, 5.129, 3.553], [4.735, 0.927, 5.334], [5.663, 1.137, 7.948], [5.554, 5.577, 10.151], [9.919, 2.886, 3.886], [5.066, 2.955, 9.989], [8.178, 1.305, 8.772], [7.823, 9.984, 6.476], [6.827, 8.25, 3.12], [2.182, 7.408, 5.734], [10.523, 6.964, 7.882], [8.69, 0.399, 3.878], [7.908, 5.586, 1.498], [10.131, 8.335, 4.457], [9.839, 4.09, 8.822], [6.2, 0.87, 10.601], [0.162, 1.27, 8.934], [3.378, 0.397, 10.192], [1.046, 9.32, 10.182], [7.273, 2.322, 5.253], [4.282, 3.638, 7.253], [7.713, 3.054, 2.255], [3.131, 4.935, 0.948], [7.636, 7.528, 5.589]], "Sn": [[4.453, 1.591, 0.868], [9.501, 2.393, 10.06], [5.837, 7.012, 4.44], [7.476, 8.09, 7.533], [6.561, 4.373, 0.783], [3.807, 7.658, 6.927], [3.505, 2.383, 5.923], [1.15, 5.523, 8.468], [3.618, 4.312, 2.84], [9.415, 0.123, 7.653]], "Zn": [[10.325, 9.922, 0.898], [2.669, 6.952, 3.936], [9.292, 4.253, 2.297], [0.358, 7.906, 6.252], [5.396, 7.467, 9.968], [6.419, 0.759, 6.201], [1.571, 3.845, 0.61], [1.766, 10.579, 8.894], [7.609, 10.134, 10.284], [6.441, 3.26, 3.69], [7.871, 7.469, 1.463], [8.31, 9.149, 4.504], [10.552, 7.143, 2.609], [1.052, 2.668, 7.764], [2.511, 6.747, 0.77], [5.467, 8.93, 1.766], [0.852, 9.402, 3.643], [10.423, 7.806, 9.751], [1.747, 1.449, 3.224], [8.603, 5.956, 4.861], [2.026, 10.333, 6.288], [4.552, 10.365, 8.629], [8.401, 1.317, 2.232], [4.164, 10.145, 4.17]]}}, "structure_relaxed_by_dft": {"cubic_cell_side_angstrom": 10.585, "positions_angstrom": {"Ge": [[6.512, 2.126, 9.117], [8.961, 1.871, 4.917], [8.507, 4.709, 7.793]], "In": [[5.889, 4.367, 6.21], [0.593, 4.294, 4.865], [2.573, 9.566, 1.061], [3.955, 4.534, 9.175]], "O": [[4.37, 10.493, 2.187], [6.71, 8.536, 0.327], [8.981, 0.657, 0.595], [8.702, 9.075, 8.846], [1.965, 2.629, 4.699], [7.747, 6.235, 8.267], [4.58, 3.585, 4.54], [0.876, 6.247, 10.334], [3.085, 6.346, 8.387], [9.134, 4.668, 6.161], [5.573, 8.398, 8.176], [3.956, 8.052, 0.605], [1.02, 0.062, 2.1], [1.305, 4.357, 6.789], [3.132, 9.38, 7.687], [10.406, 3.234, 0.991], [2.402, 1.364, 7.296], [4.67, 8.54, 5.118], [0.363, 9.645, 7.061], [2.228, 10.391, 4.43], [9.938, 5.586, 3.545], [6.806, 5.169, 4.428], [5.169, 6.315, 6.288], [5.247, 3.351, 1.966], [9.853, 1.636, 6.39], [4.417, 6.255, 3.199], [2.84, 2.449, 1.874], [1.792, 7.892, 2.402], [7.622, 3.201, 10.184], [7.046, 3.622, 7.79], [9.632, 8.105, 1.169], [1.962, 3.769, 9.268], [1.96, 5.137, 3.521], [4.72, 0.931, 5.317], [5.647, 1.126, 7.925], [5.556, 5.563, 10.125], [9.947, 2.848, 3.865], [5.047, 2.944, 9.965], [8.156, 1.281, 8.764], [7.809, 9.958, 6.476], [6.814, 8.255, 3.121], [2.171, 7.382, 5.718], [10.461, 6.922, 7.841], [8.714, 0.386, 3.896], [7.901, 5.584, 1.504], [10.098, 8.282, 4.417], [9.822, 4.059, 8.794], [6.191, 0.876, 0.004], [0.165, 1.249, 8.926], [3.387, 0.39, 10.172], [1.051, 9.3, 10.147], [7.269, 2.314, 5.236], [4.267, 3.643, 7.253], [7.703, 3.041, 2.257], [3.138, 4.923, 0.924], [7.621, 7.506, 5.58]], "Sn": [[4.451, 1.587, 0.872], [9.481, 2.377, 10.048], [5.826, 7.009, 4.433], [7.464, 8.068, 7.522], [6.558, 4.368, 0.788], [3.785, 7.642, 6.917], [3.498, 2.385, 5.923], [1.133, 5.505, 8.458], [3.618, 4.313, 2.829], [9.401, 0.116, 7.649]], "Zn": [[10.299, 9.903, 0.882], [2.67, 6.958, 3.915], [9.283, 4.238, 2.294], [0.33, 7.858, 6.211], [5.371, 7.446, 9.943], [6.408, 0.754, 6.18], [1.595, 3.776, 0.619], [1.793, 0.001, 8.889], [7.589, 10.109, 10.261], [6.429, 3.256, 3.69], [7.852, 7.466, 1.465], [8.293, 9.12, 4.487], [10.534, 7.117, 2.583], [1.003, 2.657, 7.715], [2.485, 6.727, 0.751], [5.445, 8.889, 1.762], [0.824, 9.395, 3.633], [10.368, 7.809, 9.707], [1.699, 1.467, 3.227], [8.585, 5.94, 4.838], [2.015, 10.306, 6.283], [4.563, 10.312, 8.619], [8.405, 1.308, 2.252], [4.134, 10.126, 4.15]]}}, "run_times": ["r²SCAN response to a field in our DFT code, 4 runs (97 to 102 atoms): 29 to 36 s each on one H100."]}